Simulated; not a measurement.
{"title": "an adsorbed MoCl₂ taking Cl from the terrace, and leaving as MoCl₃, on Mo(110) with 6 Cl on the cell's terrace", "sort": "a metal adatom's uptake of a ligand, and its desorption", "process": "chemical etching, by neutral molecules or atoms in a vacuum, with no ions, light or solvent", "equation": "*MoCl₂ + *Cl → MoCl₃(g)", "notation": "A star marks an atom or group that is bound to the metal, and (g) one molecule in the gas. The adatom is written with every ligand that touches it, whether or not that also touches the terrace.", "surface": "Mo(110), with one Mo adatom as *MoCl₂, and 6 further Cl on the terrace in each cell (5.4 per nm²). A learned potential relaxed 240 arrangements, and DFT 3 of the lowest that have just those ligands on the adatom, a further Cl near it and a whole terrace. The lowest that kept those ligands and the terrace in DFT began the search for paths. But the energies count from a form that r²SCAN+rVV10 puts about 0.13 eV lower. It came from a later check, which compared the minima that DFT had already met with any new ones that a learned potential proposed and DFT relaxed, with the further Cl at any distance. Another may be lower still.", "series": [{"series": "A metal's adatom takes a ligand from the terrace and desorbs (the element that it takes: Cl; the atoms of that element that it already has: 2; its other ligands, which are O atoms: 0; the atoms of that element on the cell's terrace: 6)", "what_changes": "the metal and its face", "here": "Mo on Mo(110)"}, {"series": "A metal's adatom takes a ligand from the terrace and desorbs (the metal and its face: Mo on Mo(110); the element that it takes: Cl; its other ligands, which are O atoms: 0; the atoms of that element on the cell's terrace: 6)", "what_changes": "the atoms of that element that it already has", "here": 2}, {"series": "A metal's adatom takes a ligand from the terrace and desorbs (the metal and its face: Mo on Mo(110); the element that it takes: Cl; the atoms of that element that it already has: 2; the atoms of that element on the cell's terrace: 6)", "what_changes": "its other ligands, which are O atoms", "here": 0}, {"series": "A metal's adatom takes a ligand from the terrace and desorbs (the metal and its face: Mo on Mo(110); the element that it takes: Cl; the atoms of that element that it already has: 2; its other ligands, which are O atoms: 0)", "what_changes": "the atoms of that element on the cell's terrace", "here": 6}], "method": {"slab": "The slab was cut from the bulk crystal, with 4 atomic layers. The lowest 2 are held at the bulk's places. For this record DFT relaxed all but the 32 held atoms of the slab's 73 (Mo₆₅Cl₈), in a periodic cell of 10.89 by 10.89 Å at 109° (1.12 nm²) that is 22.5 Å high.", "dft": "Plane-wave PAW DFT, with a cutoff of 510 eV (around which the plane waves fade out), a 3×3 mesh of k-points centred on Γ, Gaussian smearing of 0.2 eV and a dipole correction. Each gas is one molecule in a box, at the same cutoff. Structures were converged on r²SCAN+rVV10's own forces, to 0.03 eV/Å unless a doubt says otherwise, by our optimiser, in which a learned potential only chooses the next point. Each energy is then a single point with a search for lower electronic states, magnetic ones included. The values in rev-vdW-DF2 and RPBE are such single points on r²SCAN+rVV10's structures, and not those methods' own minima or saddles. RPBE has no dispersion term, so can put a state that dispersion binds, as it does a large adsorbed molecule, far too high.", "search": "Paths were searched with the potential PET-MAD (PET-MAD-S 1.6, learned from r²SCAN without spin), with D3(BJ) added. From 8 choices of reacting atoms it relaxed 380 poses with the bonds half made, tried to climb from 10 of them to saddles, and drove the bonds from 40 other starts, and found 38 paths, repeats included. The choices were of these sorts: with Cl pulled along the terrace; with Cl pulled off the terrace. 2 of the lowest paths were then tried in DFT. Each saddle has a negative curvature in DFT, and was followed down on both sides. A lower path, or another reaction altogether, may exist. Beside those counts, a second search from 49 new starts, with another learned potential, offered DFT one further path. A further search with the first potential set a terrace's Cl down all around the group, and pulled it in from 3 places where it came to rest. That gave no path, or none that looked clearly better, for DFT to follow. The path from those searches leaves out a move of over 1 Å on the terrace. So a learned potential tried 295 hops, turns and uptakes, in search of a whole route, with any minima that the terrace's symmetry or an exchange of like atoms relates taken as one. DFT sized 2 routes, by a few steps of relaxation at new minima, and across the proposed modes of new saddles. The record gives the best that DFT then followed, with each saddle converged and followed down on both sides. ", "zero_point_terms": "They are harmonic, from the vibrations of 8 atoms at and around the reacting bonds, with all the others held.", "warnings": "The optimiser's points go through the program's interface for dynamics, which can warn of a trajectory's energy whenever the search jumps to an unrelated structure. A real change of electronic state at a given structure shows against its single point, and is then listed as a doubt."}, "known_errors": ["This sort of step hasn't been checked against measurements. In a related check of 14 measured bonds of H, O, Cl and I atoms to metals, r²SCAN+rVV10 overbound by a mean 12% (28% in the four with a halogen), where RPBE erred by 5%.", "In 25 such steps whose site and path were searched again, from other seeds and harder, the barrier moved by a mean 0.09 eV (16%). It fell by 0.1 to 0.2 eV in four, and rose by 0.1 to 0.5 eV in six. ", "Energies are electronic ones, extrapolated to no smearing, with no zero-point, thermal or entropy terms and no spin–orbit coupling. They hold for this slab and coverage, and the slab's size wasn't varied for this case.", "The adatom stands for one that a step edge, an ion or earlier etching has supplied, and the cost of making it isn't included. Real metals often etch through a thicker reacted layer, or as dimers and trimers, which weren't calculated."], "doubts": ["The leaving molecule has an open shell, for which semilocal DFT without spin–orbit coupling is less sure. That bears only on the energies to the gas.", "Some of these results are doubtful; see the notes after them."], "reacting_bonds": {"mechanism_searched": "The adatom binds one more Cl, which may also stay bound to the terrace. The path ends at the adsorbed MoCl₃, if that has a minimum, and the desorption is then given only as an energy.", "bonds_to_form": ["Mo65–Cl68"], "bonds_free_to_break_or_stay": ["Mo49–Cl68", "Mo53–Cl68", "Mo54–Cl68"]}, "outcome": "One saddle was found on the path. The step's largest rise is from the surface before the step to the products apart. At the path's end the new ligand is on 2 terrace atoms.", "values": [{"quantity": "barrier", "definition": "The energy of the saddle less that of the surface before the step.", "eV": {"r²SCAN+rVV10": 0.43, "rev-vdW-DF2": 0.43, "RPBE": 0.4}, "agreement": "The slab's 2 methods with dispersion span 0.00 eV, or 0% of r²SCAN+rVV10's value.", "zero_point_term_to_add_eV": {"r²SCAN+rVV10": -0.01}}, {"quantity": "reverse barrier", "definition": "The energy of the saddle less that of the path's end.", "eV": {"r²SCAN+rVV10": 0.06, "rev-vdW-DF2": 0.02, "RPBE": -0.01}, "agreement": "The slab's 2 methods with dispersion span 0.04 eV.", "zero_point_term_to_add_eV": {"r²SCAN+rVV10": -0.01}}, {"quantity": "largest rise", "definition": "Each method's own largest rise from one state to a later one, between the reactants and the products, among the states that it calculated. In r²SCAN+rVV10 it's from the surface before the step to the products apart.", "eV": {"r²SCAN+rVV10": 5.24, "rev-vdW-DF2": 5.22, "RPBE": 3.07}, "agreement": "The slab's 2 methods with dispersion span 0.02 eV, or 0% of r²SCAN+rVV10's value.", "zero_point_term_to_add_eV": {"r²SCAN+rVV10": -0.04}}, {"quantity": "reaction energy", "definition": "The energy of the products apart less that of the surface before the step. It's negative where the step releases energy. The surface after is the lowest of 3 relaxed forms.", "eV": {"r²SCAN+rVV10": 5.24, "rev-vdW-DF2": 5.22, "RPBE": 3.07}, "agreement": "The slab's 2 methods with dispersion agree on the sign, and span 0.02 eV, or 0% of r²SCAN+rVV10's value. RPBE, without dispersion, has the same sign as r²SCAN+rVV10.", "zero_point_term_to_add_eV": {"r²SCAN+rVV10": -0.04}}, {"quantity": "reaction energy before anything leaves", "definition": "The energy of the path's end less that of the surface before the step. The path's end may not be the adsorbed product's lowest form.", "eV": {"r²SCAN+rVV10": 0.37, "rev-vdW-DF2": 0.41, "RPBE": 0.4}, "agreement": "The slab's 2 methods with dispersion agree on the sign, and span 0.04 eV, or 11% of r²SCAN+rVV10's value. RPBE, without dispersion, has the same sign as r²SCAN+rVV10.", "zero_point_term_to_add_eV": {"r²SCAN+rVV10": -0.01}}, {"quantity": "desorption energy of what leaves", "definition": "The energy of the products apart less that of the path's end. It includes the surface's relaxation afterwards, and no barrier to it was searched for. The path's end may not be the adsorbed product's lowest form.", "eV": {"r²SCAN+rVV10": 4.87, "rev-vdW-DF2": 4.81, "RPBE": 2.66}, "agreement": "The slab's 2 methods with dispersion agree on the sign, and span 0.06 eV, or 1% of r²SCAN+rVV10's value. RPBE, without dispersion, has the same sign as r²SCAN+rVV10.", "zero_point_term_to_add_eV": {"r²SCAN+rVV10": -0.03}}], "rate_constants": {"about": "log₁₀ of rates in s⁻¹ over one saddle at one site, by harmonic transition-state theory. Each takes its method's energies, and r²SCAN+rVV10's quantum vibrations of the atoms that the zero-point terms cover, with those under 50 cm⁻¹ raised to that. The spread is that of the methods with dispersion. It isn't the whole error, since tunnelling, other paths, anharmonic motion and the other atoms' entropy are left out. None is given where a barrier is too low for the theory, or from a molecule that the method binds by under 3kT. They haven't been checked against measurements, and aren't rates of growth or etching.", "tables": [{"of": "From the surface before the step over the saddle. The products lie above this saddle, so the whole step can be far slower.", "rates": [{"celsius": 25, "log10_per_second": {"r²SCAN+rVV10": 5.5, "rev-vdW-DF2": 5.5, "RPBE": 6.1}, "spread_in_decades": 0.0}, {"celsius": 250, "log10_per_second": {"r²SCAN+rVV10": 8.6, "rev-vdW-DF2": 8.6, "RPBE": 9.0}, "spread_in_decades": 0.0}, {"celsius": 600, "log10_per_second": {"r²SCAN+rVV10": 10.3, "rev-vdW-DF2": 10.3, "RPBE": 10.5}, "spread_in_decades": 0.0}]}, {"of": "Backwards from the path's end over the saddle.", "rates": [{"celsius": 25, "log10_per_second": {"r²SCAN+rVV10": 11.3, "rev-vdW-DF2": null, "RPBE": null}}, {"celsius": 250, "log10_per_second": {"r²SCAN+rVV10": 11.8, "rev-vdW-DF2": null, "RPBE": null}}, {"celsius": 600, "log10_per_second": {"r²SCAN+rVV10": 12.0, "rev-vdW-DF2": null, "RPBE": null}}]}]}, "notes": ["In the surface after the step the other adsorbed Cl atoms are in the lowest arrangement that was relaxed for this record, so the energies to the gas include their rearranging.", "A separate search found no form of the adsorbed product that lies more than 0.05 eV below the path's end in r²SCAN+rVV10."], "states": {"about": "All of these are r²SCAN+rVV10's, unless a key names another method. An atom's number is its place in the cell, and a bonded neighbour is any atom within about 1.3 times the sum of the covalent radii, which at a saddle can be a mere contact. Energies count from the surface before the step, with any arriving gas far away. An imaginary wavenumber is from DFT's curvature along a direction that the optimiser's model gave, so its size is a lower limit. Atoms' moments are Hirshfeld's. Where a molecule has no bound empty level, its LUMO is a state of its box. A d band's centre is taken from 10 eV below the Fermi level to 5 eV above. The dipole is the whole cell's, and is positive where its positive end is on top.", "in_order": [{"state": "the surface before the step", "is": "a minimum", "energy_eV": 0.0, "lengths_Å": {"Mo65–Cl68": 3.38, "Mo49–Cl68": 2.52, "Mo53–Cl68": 2.56, "Mo54–Cl68": 2.57}, "bonded_neighbours_Å": {"Mo49": "Cl68 2.52, 11 Mo at 2.55 to 3.23", "Mo53": "Cl68 2.56, Cl72 2.61, 10 Mo at 2.63 to 3.19", "Mo54": "Cl68 2.57, Cl73 2.64, 10 Mo at 2.64 to 3.23", "Mo65": "Mo64 2.38, Mo49 2.55, Mo61 2.90, Mo52 2.96, Cl66 2.38, Cl67 2.38", "Cl68": "Mo49 2.52, Mo53 2.56, Mo54 2.57"}, "bader_charges_e": {"Mo49": 0.22, "Mo53": 0.29, "Mo54": 0.24, "Mo65": 0.53, "Cl68": -0.62}, "work_function_eV": 4.46, "d_band_centres_from_the_fermi_level_eV": {"Mo49": -0.59, "Mo53": -0.56, "Mo54": -0.69, "Mo65": -0.35}, "dipole_e_Å": 0.19}, {"state": "the path's start", "is": "a minimum", "energy_eV": 0.0, "lengths_Å": {"Mo65–Cl68": 3.38, "Mo49–Cl68": 2.52, "Mo53–Cl68": 2.56, "Mo54–Cl68": 2.57}}, {"state": "the saddle", "is": "a saddle", "energy_eV": 0.43, "lengths_Å": {"Mo65–Cl68": 2.59, "Mo49–Cl68": 2.57, "Mo53–Cl68": 2.69, "Mo54–Cl68": 3.61}, "angles_deg": {"Mo49–Cl68–Mo65": 58, "Mo53–Cl68–Mo65": 112, "Mo54–Cl68–Mo65": 111}, "imaginary_wavenumber_per_cm": 75, "bonded_neighbours_Å": {"Mo49": "11 Mo at 2.50 to 3.27, Cl68 2.57", "Mo53": "Cl72 2.58, Cl68 2.69, 10 Mo at 2.61 to 3.21", "Mo54": "10 Mo at 2.55 to 3.12, Cl73 2.57", "Mo65": "Cl66 2.38, Cl67 2.45, Cl68 2.59, Mo49 2.50, Mo64 2.53, Mo61 2.64, Mo52 3.20", "Cl68": "Mo49 2.57, Mo65 2.59, Mo53 2.69"}, "bader_charges_e": {"Mo49": 0.21, "Mo53": 0.28, "Mo54": 0.14, "Mo65": 0.64, "Cl68": -0.62}, "work_function_eV": 4.51, "dipole_e_Å": 0.17}, {"state": "the path's end", "is": "a minimum", "energy_eV": 0.37, "lengths_Å": {"Mo65–Cl68": 2.55, "Mo49–Cl68": 2.6, "Mo53–Cl68": 2.74, "Mo54–Cl68": 3.76}, "bonded_neighbours_Å": {"Mo49": "11 Mo at 2.50 to 3.27, Cl68 2.60", "Mo53": "Cl72 2.58, Cl68 2.74, 10 Mo at 2.63 to 3.20", "Mo54": "10 Mo at 2.56 to 3.11, Cl73 2.57", "Mo65": "Cl66 2.37, Cl67 2.45, Cl68 2.55, Mo49 2.50, Mo64 2.54, Mo61 2.59, Mo52 3.31", "Cl68": "Mo65 2.55, Mo49 2.60, Mo53 2.74"}, "bader_charges_e": {"Mo49": 0.2, "Mo53": 0.26, "Mo54": 0.14, "Mo65": 0.65, "Cl68": -0.63}, "work_function_eV": 4.4, "dipole_e_Å": 0.23, "other_bonds_since_the_reactants": "Mo63–Cl67 and Mo64–Cl67 formed"}, {"state": "the surface after the step", "is": "a minimum", "bonded_neighbours_Å": {"Mo49": "Cl69 2.54, 10 Mo at 2.57 to 3.18", "Mo53": "Cl69 2.49, 10 Mo at 2.57 to 3.18", "Mo54": "Cl69 2.61, Cl73 2.62, 10 Mo at 2.69 to 3.18"}, "bader_charges_e": {"Mo49": 0.14, "Mo53": 0.17, "Mo54": 0.25}, "work_function_eV": 4.49, "dipole_e_Å": 0.19}, {"state": "the leaving gas", "is": "a molecule of MoCl₃", "lengths_Å": {"Mo65–Cl68": 2.24}, "bonded_neighbours_Å": {"Mo65": "Cl68 2.24, Cl66 2.24, Cl67 2.24", "Cl68": "Mo65 2.24"}, "bader_charges_e": {"Mo65": 1.53, "Cl68": -0.51}, "moments_muB": {"molecule": 3.0, "Mo65": 2.71}, "homo_lumo_gap_eV": {"r²SCAN+rVV10": 1.81}}]}, "structures": {"about": "Positions in Å of the reacting groups and the atoms that hold them, with the vacuum along +z. The minima and saddles are r²SCAN+rVV10's. The slab is periodic in its plane, so two bonded atoms may be printed a cell apart.", "the path's start": "Mo49 3.57 5.10 12.64; Mo52 4.57 2.52 12.68; Mo53 6.37 5.13 12.70; Mo54 5.44 7.73 12.57; Mo61 0.86 5.15 12.67; Mo63 2.70 -0.02 12.62; Mo64 1.77 2.51 12.61; Mo65 2.56 3.69 14.51; Cl66 0.76 5.08 15.20; Cl67 4.50 2.50 15.21; Cl68 4.87 6.15 14.52", "the saddle": "Mo49 3.64 5.21 12.63; Mo52 4.53 2.50 12.62; Mo53 6.34 5.11 12.74; Mo54 5.46 7.73 12.47; Mo61 0.90 5.12 12.70; Mo63 2.70 -0.02 12.61; Mo64 1.75 2.54 12.64; Mo65 2.49 4.05 14.53; Cl66 0.72 5.48 15.22; Cl67 3.67 1.96 14.97; Cl68 4.79 5.18 14.93", "the path's end": "Mo49 3.64 5.21 12.64; Mo52 4.56 2.51 12.60; Mo53 6.34 5.11 12.72; Mo54 5.46 7.73 12.48; Mo61 0.90 5.13 12.70; Mo63 2.71 -0.02 12.62; Mo64 1.74 2.55 12.67; Mo65 2.42 4.13 14.54; Cl66 0.69 5.59 15.24; Cl67 3.23 1.82 14.75; Cl68 4.78 4.99 14.97"}, "notes_on_the_results": {"doubts": ["At the saddle none of the step's own bonds is clearly forming or breaking: each is either well beyond a bond's length or little changed by the unstable mode, in which Cl67 moves most. So it's either a very loose saddle or that of another motion on the way, such as a group's turning. Values that rest on it are this path's, and a better path may lie lower."]}, "run_times": ["search for an adatom's site with the learned potential PET-MAD and D3(BJ), 2 runs (73 atoms): 440 to 466 s each on 16 vCPUs (AMD EPYC).", "r²SCAN+rVV10 relaxation, with the learned potential PET-MAD choosing the steps, 13 runs (69 to 73 atoms): 122 to 451 s each on 16 vCPUs (AMD EPYC, AMD EPYC 9755, Intel Xeon).", "r²SCAN+rVV10 single point, with a search for lower electronic states, 17 runs (69 to 73 atoms): 521 to 2,958 s each on 16 vCPUs (AMD EPYC, AMD EPYC 9755, Intel Xeon, Intel Xeon 6975P-C).", "r²SCAN+rVV10 relaxations of a molecule in the DFT code, from several shapes and spins (4 atoms): 1,713 s on 8 vCPUs (AMD EPYC).", "starts for a second search with the learned potential PET-MAD and D3(BJ), 2 runs (73 atoms): 186 to 192 s each on 8 vCPUs (AMD EPYC).", "searches for saddles and their ends with a learned potential, and not DFT, 9 runs (73 atoms): 17 to 58 s each on one shared H100.", "single points on a second search's paths with the learned potential PET-MAD and D3(BJ), 2 runs (73 atoms): 57 to 71 s each on 4 vCPUs (AMD EPYC).", "search for the step's paths with the learned potential PET-MAD and D3(BJ), 2 runs (73 atoms): 546 to 933 s each on 16 vCPUs (AMD EPYC).", "r²SCAN+rVV10 search for saddles and their ends in the DFT code, with the learned potential PET-MAD choosing the steps, 2 runs (73 atoms): 1,544 to 1,697 s each on 16 vCPUs (AMD EPYC, AMD EPYC 9755).", "relaxations with the learned potential PET-MAD and D3(BJ) (69 atoms): 361 s on 8 vCPUs (AMD EPYC).", "r²SCAN+rVV10 relaxation of a molecule in the DFT code, with the learned potential PET-MAD choosing the steps, 2 runs (4 atoms): 55 to 75 s each on 8 vCPUs (AMD EPYC, Intel Xeon).", "r²SCAN+rVV10 single point of a molecule in the DFT code, with a search for lower electronic states, 2 runs (4 atoms): 37 to 39 s each on 8 vCPUs (AMD EPYC).", "rev-vdW-DF2 single point of a molecule in the DFT code, with a search for lower electronic states (4 atoms): 35 s on 8 vCPUs (AMD EPYC).", "RPBE single point of a molecule in the DFT code, with a search for lower electronic states (4 atoms): 19 s on 8 vCPUs (AMD EPYC).", "rev-vdW-DF2 single point, with a search for lower electronic states, 2 runs (73 atoms): 315 to 524 s each on 16 vCPUs (AMD EPYC 9755, Intel Xeon).", "RPBE single point, with a search for lower electronic states, 2 runs (73 atoms): 377 to 472 s each on 16 vCPUs (AMD EPYC 9755, Intel Xeon).", "rev-vdW-DF2 single points on 3 structures in the DFT code, with a search for lower electronic states (73 atoms): 547 s on 32 vCPUs (Intel Xeon).", "RPBE single points on 3 structures in the DFT code, with a search for lower electronic states (73 atoms): 599 s on 32 vCPUs (AMD EPYC).", "r²SCAN+rVV10 force constants by finite differences in the DFT code, 6 runs (69 to 73 atoms): 864 to 2,868 s each on 16 vCPUs (AMD EPYC, AMD EPYC 9755, Intel Xeon).", "r²SCAN+rVV10 force constants by finite differences in the DFT code (4 atoms): 183 s on 8 vCPUs (AMD EPYC).", "search for paths from an adatom's other sides with the learned potential PET-MAD and D3(BJ) (73 atoms): 864 s on 16 vCPUs (AMD EPYC).", "relaxations with a learned potential, and not DFT (73 atoms): 1 s on one shared H100.", "r²SCAN+rVV10 rough relaxation of a proposed saddle across its mode in the DFT code, with the learned potential PET-MAD choosing the steps, 7 runs (73 atoms): 166 to 428 s each on 16 vCPUs (AMD EPYC 9755).", "r²SCAN+rVV10 rough relaxation of a proposed minimum in the DFT code, with the learned potential PET-MAD choosing the steps, 5 runs (73 atoms): 211 to 413 s each on 16 vCPUs (AMD EPYC 9755).", "rev-vdW-DF2 single points on 2 structures in the DFT code, with a search for lower electronic states (73 atoms): 1,112 s on 16 vCPUs (AMD EPYC 9755).", "RPBE single points on 2 structures in the DFT code, with a search for lower electronic states (73 atoms): 1,031 s on 16 vCPUs (AMD EPYC 9755)."]}